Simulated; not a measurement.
{"material": "amorphous SiO₂/largely crystalline HfO₂ with an oxide layer of 75% Sm and 25% Zr", "family": "dipole layers between amorphous silica and largely crystalline hafnia", "design": {"dopant": "Zr", "codopant": "Sm", "share": 75}, "added_cations_1e14_per_cm2": {"Sm": 5.44, "Zr": 1.81}, "method": "Learned potentials made this structure. NEP89 quenched the two films, and PET-MAD relaxed them, and then, with every mass set to 25 u, melted the middle of the stack at 5000 K, held it at 3200 K for 4.5 ps, cooled it to 1400 K in 9 ps and then to 100 K, and relaxed it. r²SCAN in our DFT code at 500 eV (PAW, Γ point, dipole correction) then relaxed it for up to 12 steps, towards 0.12 eV/Å. Atoms tagged 0 stayed where the potentials put them, and those tagged 2 moved as one body. The undoped stacks' and crystalline oxides' values were calculated beforehand in our DFT code, with the same PAW files. A threshold shift is the vacuum step of a blank, which is the same stack with a layer of HfO₂, less this stack's. The learned potential is poor for open 4f shells, so it melted Y in place of Sm, and only the DFT relaxation tells the two apart. There Sm is trivalent, with its 4f electrons held in the core, so their levels are left out of the gap.", "check_against_measurements": "This method missed its check: for six elements, differences between mean shifts were 0.32 V off, where 0.25 was allowed and predicting no change gives 0.44. That supports a large change's direction, and not its size. The other quantities are unchecked. No measured shift was compared for Sm. No measured shift was compared for Zr.", "limits": "There is no silicon channel, gate metal or fixed charge, and the layer was put at the interface by hand. The potentials have no explicit long-range electrostatics. PET-MAD's energies favour large dipoles more than r²SCAN's do, so it probably exaggerates differences between layers. The slab's free faces can set its gap. The melt's height is fixed by an assumed volume for each oxide, which the added thickness mostly repeats.", "note": "This is one small glass. Its step scatters from glass to glass by 0.6 to 1.2 V, depending on the layer, so only the mean of many is a prediction. A state's shares are as our DFT code divides it among the atoms, and another division would give other shares.", "caution": "Some of these results are doubtful; see the notes after them.", "zero_of_the_shifts": "The blank only adds HfO₂ to HfO₂, which should shift nothing, yet its vacuum step lies 0.26 ± 0.05 V from that of the stack with no layer, for an unknown cause. So the zero of these shifts is unsure by about that much, and those from the blank were mostly more negative than the measured ones.", "threshold_shift_of_all_cells_V": {"mean": -0.406, "standard_error": 0.067, "cells": 128, "mean_from_the_stack_with_no_layer": -0.142}, "r2SCAN": {"vacuum_step_hafnia_less_silica_eV": -1.046, "slab_gap_eV": 4.275, "highest_filled_state_shares": {"O": 0.95, "Si": 0.04, "Hf": 0.0, "Zr": 0.0, "Sm": 0.01}, "lowest_empty_state_shares": {"O": 0.37, "Si": 0.0, "Hf": 0.39, "Zr": 0.23, "Sm": 0.01}, "threshold_shift_V": -0.547, "largest_force_left_eV_per_angstrom": 0.117, "dopants": {"Sm": {"effective_coordination_number": 5.48, "oxygen_bond_angstrom": 2.3, "share_of_its_oxygens_on_Si": 0.32, "share_of_its_oxygens_on_Hf": 0.76}, "Zr": {"effective_coordination_number": 3.91, "oxygen_bond_angstrom": 2.024, "share_of_its_oxygens_on_Si": 0.12, "share_of_its_oxygens_on_Hf": 0.88}}, "Si_O_Si_bridges": 42, "oxygens_on_one_Si": 12, "O_O_bonds": 0}, "structure_from_the_learned_potentials": {"cell_angstrom": [10.5, 10.5, 29.0], "elements": "O O O Si O O Si O O Si Si Si O O Si Si O Si O Si O Si Si Si O O Si O Si O O O Si Si O O Si O O Si O O Si O O O O O O O O O O Si O Si Si O O Si O O O O O O O O Si O O O O O O O Hf Hf Hf Hf Hf Hf O Hf O Hf O O O O Hf O Hf O O O Hf O O Hf O O O O O O Hf Hf O O O O Hf Hf O O O O O O O O O O Hf O O O O O Hf Hf Hf Hf O Hf O Hf O O O O O Hf Zr O O Sm O Sm O Sm Sm O O O O Sm O O O O O Sm Zr", "tags": "100100001000001110111101111100100010100001000010111100110001100001110101211222212111111212221122221122111111212121212111212221212211222212121221111111111111111111111", "positions_angstrom": [[1.584, 10.039, 17.915], [1.394, 6.51, 7.295], [8.62, 4.161, 5.038], [9.514, 6.52, 13.442], [8.257, 10.079, 8.577], [5.277, 7.773, 5.509], [3.845, 8.242, 6.077], [9.301, 0.424, 6.476], [1.31, 8.367, 11.554], [4.896, 7.31, 8.788], [1.675, 0.043, 8.663], [8.517, 4.153, 8.165], [9.757, 8.275, 7.209], [2.667, 0.768, 7.626], [8.386, 10.244, 10.192], [4.218, 3.145, 12.96], [2.651, 3.257, 13.578], [6.628, 7.547, 6.363], [0.517, 6.502, 14.121], [1.546, 2.139, 12.955], [3.841, 2.331, 9.555], [4.655, 6.077, 11.516], [4.367, 3.67, 6.08], [5.849, 8.649, 11.34], [9.726, 9.478, 10.628], [10.413, 7.919, 16.375], [7.72, 2.795, 10.367], [0.014, 7.2, 9.49], [2.022, 5.938, 5.912], [6.277, 7.185, 7.93], [7.198, 9.506, 11.015], [3.202, 4.806, 5.946], [3.911, 0.792, 6.615], [8.727, 9.536, 7.127], [6.44, 2.423, 9.481], [3.847, 7.892, 7.681], [10.422, 8.028, 10.913], [3.892, 2.138, 5.657], [4.679, 3.568, 7.669], [0.535, 7.675, 8.015], [0.061, 2.708, 6.206], [7.386, 3.243, 11.864], [7.195, 4.681, 5.708], [7.486, 8.92, 6.295], [1.434, 8.998, 8.259], [0.747, 5.16, 5.195], [6.853, 9.24, 15.092], [3.81, 9.864, 5.835], [8.512, 7.174, 14.567], [8.498, 1.344, 10.584], [5.113, 9.504, 12.562], [0.134, 2.788, 13.421], [7.202, 4.192, 7.246], [10.064, 4.243, 5.857], [4.544, 6.054, 9.81], [1.117, 7.329, 15.45], [5.148, 2.332, 8.598], [7.341, 6.294, 5.647], [0.371, 0.977, 8.462], [3.031, 1.627, 10.717], [2.442, 0.204, 10.13], [2.702, 7.331, 5.323], [9.688, 4.899, 7.308], [8.979, 2.593, 8.282], [5.714, 4.137, 5.23], [8.84, 5.027, 13.556], [3.505, 6.86, 12.276], [8.259, 4.272, 9.757], [9.943, 1.676, 7.33], [5.049, 8.558, 9.893], [5.21, 1.019, 7.611], [1.789, 0.655, 13.529], [9.985, 0.876, 23.963], [0.269, 2.125, 16.236], [1.372, 4.15, 17.988], [1.236, 3.269, 21.947], [2.989, 4.686, 22.428], [1.236, 2.023, 23.534], [8.242, 7.268, 23.538], [8.081, 5.324, 15.623], [6.488, 4.687, 22.427], [8.07, 3.296, 19.816], [6.229, 4.73, 16.273], [4.925, 8.44, 19.764], [3.098, 1.742, 19.689], [8.64, 2.932, 13.321], [6.488, 9.818, 20.268], [8.247, 8.518, 21.955], [6.709, 7.271, 19.724], [1.238, 5.797, 22.147], [9.989, 9.932, 22.441], [1.24, 8.518, 21.954], [3.348, 0.401, 18.188], [9.935, 4.156, 20.196], [9.992, 8.564, 23.917], [2.987, 8.566, 23.911], [8.237, 2.021, 23.533], [2.986, 3.319, 23.903], [3.044, 4.381, 20.22], [6.371, 5.777, 18.378], [9.986, 3.317, 23.908], [4.737, 0.548, 22.144], [7.917, 9.531, 17.996], [9.874, 9.87, 20.351], [6.503, 1.95, 20.04], [5.014, 1.901, 18.063], [8.428, 8.598, 16.18], [2.97, 5.507, 18.01], [4.739, 5.801, 22.139], [6.664, 1.184, 16.276], [6.485, 3.318, 23.898], [1.981, 8.582, 14.869], [2.986, 9.934, 22.437], [6.601, 0.609, 18.473], [2.992, 6.124, 23.956], [6.429, 4.523, 20.266], [8.24, 0.544, 22.148], [8.077, 4.612, 18.311], [3.198, 1.072, 16.336], [5.014, 9.744, 18.186], [2.987, 0.878, 23.959], [8.442, 1.813, 18.366], [1.235, 0.546, 22.15], [4.735, 3.274, 21.944], [6.487, 9.935, 22.436], [7.621, 6.846, 17.022], [6.489, 6.124, 23.955], [5.155, 2.625, 14.212], [8.243, 3.269, 21.946], [8.24, 5.797, 22.144], [8.839, 1.663, 16.389], [4.71, 3.073, 19.847], [4.736, 2.024, 23.528], [4.74, 7.27, 23.534], [9.988, 6.122, 23.96], [9.989, 4.684, 22.432], [9.426, 10.37, 15.812], [1.239, 7.269, 23.539], [4.803, 4.367, 18.29], [6.49, 8.566, 23.908], [3.166, 9.45, 20.15], [4.738, 8.523, 21.952], [6.485, 0.878, 23.957], [8.303, 8.666, 19.845], [6.247, 0.35, 14.314], [9.894, 5.054, 16.269], [3.342, 4.084, 16.252], [2.848, 8.82, 12.81], [9.666, 7.408, 19.371], [10.187, 5.636, 18.354], [7.875, 1.088, 13.665], [1.254, 0.11, 15.741], [1.346, 2.991, 19.794], [8.21, 3.228, 15.244], [1.687, 2.314, 11.334], [4.677, 4.499, 12.144], [4.091, 1.794, 11.991], [1.246, 4.009, 15.615], [6.018, 7.041, 11.74], [1.688, 6.65, 18.96], [2.015, 6.245, 16.255], [4.492, 6.902, 18.482], [9.512, 7.143, 11.968], [1.106, 8.636, 19.596], [4.983, 3.105, 16.326]]}, "structure_after_r2SCAN": {"cell_angstrom": [10.5, 10.5, 29.0], "elements": "O O O Si O O Si O O Si Si Si O O Si Si O Si O Si O Si Si Si O O Si O Si O O O Si Si O O Si O O Si O O Si O O O O O O O O O O Si O Si Si O O Si O O O O O O O O Si O O O O O O O Hf Hf Hf Hf Hf Hf O Hf O Hf O O O O Hf O Hf O O O Hf O O Hf O O O O O O Hf Hf O O O O Hf Hf O O O O O O O O O O Hf O O O O O Hf Hf Hf Hf O Hf O Hf O O O O O Hf Zr O O Sm O Sm O Sm Sm O O O O Sm O O O O O Sm Zr", "tags": "100100001000001110111101111100100010100001000010111100110001100001110101211222212111111212221122221122111111212121212111212221212211222212121221111111111111111111111", "positions_angstrom": [[1.479, 10.282, 17.804], [1.394, 6.51, 7.295], [8.62, 4.161, 5.038], [9.431, 6.542, 13.329], [8.257, 10.079, 8.577], [5.277, 7.773, 5.509], [3.845, 8.242, 6.077], [9.301, 0.424, 6.476], [1.331, 8.235, 11.42], [4.896, 7.31, 8.788], [1.675, 0.043, 8.663], [8.517, 4.153, 8.165], [9.757, 8.275, 7.209], [2.667, 0.768, 7.626], [8.435, 10.252, 10.179], [4.219, 3.131, 12.849], [2.638, 3.276, 13.394], [6.628, 7.547, 6.363], [0.436, 6.529, 14.003], [1.501, 2.202, 12.764], [3.826, 2.333, 9.508], [4.698, 6.069, 11.475], [4.367, 3.67, 6.08], [5.917, 8.628, 11.308], [9.803, 9.513, 10.58], [10.367, 7.952, 16.282], [7.71, 2.782, 10.344], [-0.048, 7.163, 9.438], [2.022, 5.938, 5.912], [6.277, 7.185, 7.93], [7.27, 9.47, 10.983], [3.202, 4.806, 5.946], [3.911, 0.792, 6.615], [8.727, 9.536, 7.127], [6.451, 2.383, 9.455], [3.847, 7.892, 7.681], [10.402, 8.012, 10.839], [3.892, 2.138, 5.657], [4.679, 3.568, 7.669], [0.535, 7.675, 8.015], [0.061, 2.708, 6.206], [7.285, 3.196, 11.827], [7.195, 4.681, 5.708], [7.486, 8.92, 6.295], [1.434, 8.998, 8.259], [0.747, 5.16, 5.195], [6.774, 9.256, 15.002], [3.81, 9.864, 5.835], [8.428, 7.22, 14.427], [8.525, 1.352, 10.581], [5.209, 9.521, 12.506], [0.107, 2.879, 13.221], [7.202, 4.192, 7.246], [10.064, 4.243, 5.857], [4.56, 6.046, 9.781], [1.049, 7.356, 15.329], [5.148, 2.332, 8.598], [7.341, 6.294, 5.647], [0.371, 0.977, 8.462], [3.024, 1.62, 10.652], [2.453, 0.171, 10.126], [2.702, 7.331, 5.323], [9.688, 4.899, 7.308], [8.979, 2.593, 8.282], [5.714, 4.137, 5.23], [8.764, 5.054, 13.389], [3.576, 6.867, 12.248], [8.251, 4.264, 9.758], [9.943, 1.676, 7.33], [5.064, 8.558, 9.892], [5.21, 1.019, 7.611], [1.717, 0.711, 13.314], [9.879, 0.94, 23.788], [0.089, 2.193, 15.988], [1.284, 4.125, 17.79], [1.13, 3.333, 21.772], [2.882, 4.75, 22.253], [1.13, 2.087, 23.359], [8.136, 7.332, 23.363], [7.93, 5.358, 15.45], [6.382, 4.751, 22.252], [7.956, 3.329, 19.637], [6.073, 4.832, 16.082], [4.835, 8.46, 19.58], [3.081, 1.746, 19.559], [8.604, 2.958, 13.23], [6.381, 9.859, 20.105], [8.141, 8.581, 21.78], [6.609, 7.313, 19.544], [1.132, 5.86, 21.972], [9.883, 9.996, 22.266], [1.133, 8.582, 21.779], [3.33, 0.456, 18.02], [9.8, 4.197, 20.03], [9.886, 8.628, 23.742], [2.881, 8.63, 23.736], [8.131, 2.085, 23.358], [2.88, 3.383, 23.728], [2.934, 4.392, 20.013], [6.263, 5.807, 18.211], [9.88, 3.381, 23.733], [4.631, 0.612, 21.969], [7.823, 9.545, 17.852], [9.735, 9.966, 20.18], [6.415, 1.983, 19.908], [4.954, 1.917, 17.928], [8.349, 8.611, 16.064], [2.878, 5.468, 17.887], [4.633, 5.864, 21.964], [6.56, 1.214, 16.133], [6.379, 3.382, 23.723], [1.919, 8.595, 14.737], [2.879, 9.998, 22.262], [6.532, 0.632, 18.344], [2.886, 6.188, 23.781], [6.336, 4.58, 20.098], [8.133, 0.608, 21.973], [7.912, 4.553, 18.076], [3.208, 1.116, 16.154], [4.953, 9.746, 17.997], [2.881, 0.942, 23.784], [8.359, 1.822, 18.205], [1.129, 0.61, 21.974], [4.629, 3.338, 21.769], [6.381, 9.999, 22.261], [7.594, 6.853, 16.913], [6.383, 6.188, 23.78], [5.139, 2.6, 14.09], [8.137, 3.333, 21.771], [8.134, 5.861, 21.969], [8.695, 1.677, 16.216], [4.618, 3.108, 19.695], [4.63, 2.088, 23.353], [4.634, 7.334, 23.359], [9.882, 6.186, 23.785], [9.883, 4.748, 22.257], [9.321, 10.374, 15.722], [1.133, 7.333, 23.364], [4.733, 4.363, 18.118], [6.384, 8.63, 23.733], [3.115, 9.518, 19.961], [4.632, 8.586, 21.777], [6.379, 0.941, 23.782], [8.199, 8.699, 19.698], [6.228, 0.359, 14.179], [9.752, 5.097, 16.04], [3.283, 4.089, 16.083], [2.861, 8.901, 12.681], [9.563, 7.43, 19.324], [10.07, 5.676, 18.158], [7.934, 1.09, 13.664], [1.153, 0.164, 15.575], [1.167, 2.854, 19.583], [8.04, 3.276, 15.094], [1.679, 2.373, 11.153], [4.705, 4.485, 12.061], [4.079, 1.756, 11.914], [1.169, 4.095, 15.341], [6.08, 7.017, 11.689], [1.618, 6.662, 18.787], [1.938, 6.266, 16.12], [4.396, 6.904, 18.326], [9.431, 7.196, 11.873], [1.015, 8.707, 19.396], [4.922, 3.126, 16.187]]}, "notes_on_the_results": {"known_limit": "Where our DFT code holds a lanthanide's 4f shell in the core, it uses pslibrary's PAW files with an added f projector. That projector was set by agreement with VASP, so a repeat in VASP isn't wholly independent. "}, "run_times": ["melt and quench of 2 cells with the learned potential PET-MAD, 64 runs (165 atoms): 2,221 to 6,675 s each on 4 vCPUs (AMD EPYC, Intel Xeon).", "r²SCAN relaxation in our DFT code, 128 runs (165 atoms): 161 to 1,222 s each on 16 vCPUs (AMD EPYC, Intel Xeon).", "HSE06 single point in our DFT code, 4 runs (165 atoms): 526 to 1,057 s each on 16 vCPUs (AMD EPYC, Intel Xeon)."]}